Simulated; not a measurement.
{"formula": "CuAl2", "space_group": "I4/mcm", "property": "relaxed structure and ground state", "method": {"name": "rev-vdW-DF2", "program": "VASP 6.6.1", "in_general": "The crystal is relaxed with density functional theory in VASP, a plane-wave PAW code, using rev-vdW-DF2, a nonlocal van der Waals functional, with spin. DFT starts from a learned potential's guess (PET-MAD or PET-OMat) where that lies near the starting structure, and from the starting structure too where the guess goes far. A few collinear magnetic orders are tried wherever a moment survives, and the relaxation keeps the starting symmetry unless such an order lowers it. All this is at 0 K, for perfectly ordered crystals, without zero-point energy, spin–orbit coupling or a Hubbard U. VASP gives the energies, forces and stresses, and our own optimiser moves the atoms and the cell, with the stress corrected for the finite cutoff."}, "values": {"volume_Å3_per_atom": 14.79, "density_g_per_cm3": 4.4, "formation_energy_eV_per_atom": -0.166, "band_gap_eV": 0.0, "magnetic_order": "none"}, "structure": {"cell": {"a": 6.065, "c": 4.824}, "sites": [["Cu", "4a", 0, 0, 0.25], ["Al", "8h", 0.1575, 0.6575, 0]], "relaxed_in": "rev-vdW-DF2", "starting_structure": "a measured one from the Crystallography Open Database", "before_relaxation": {"space_group": "I4/mcm", "cell": {"a": 6.067, "c": 4.877}, "sites": [["Cu", "4a", 0, 0, 0.25], ["Al", "8h", 0.1581, 0.6581, 0]]}}, "measured": ["Measured at an unlisted temperature: a = 6.067 Å and c = 4.877 Å (Meetsma et al., Journal of Solid State Chemistry, 1989; COD 9012196). The relaxed volume is 1.1% smaller. In the measured cell, the relaxed fractional coordinates put every atom within 0.01 Å of its measured place."], "notes_on_the_results": {"notes": ["Relaxed CuAl₂: space group I4/mcm, 6 atoms in the primitive cell, 14.79 Å³ per atom, 4.40 g/cm³", "Neighbours: Cu has 2 Cu at 2.41 Å and 8 Al at 2.58 Å. Al has 4 Cu at 2.58 Å and 7 Al (1 at 2.70, 2 at 2.89 and 4 at 3.08 Å).", "Formation energy: −0.166 eV per atom, from fcc Cu (space group Fm-3m) and fcc Al (space group Fm-3m).", "Magnetism: no moments. No lower state came from starting with parallel spins.", "Band gap (rev-vdW-DF2): none, so it is a metal. The density of states at the Fermi level, averaged over about 0.1 eV, is 0.33 per eV per atom."]}, "run_times": {"this_calculation": ["VASP, rev-vdW-DF2 single point, 4 runs (6 atoms): from 21 s (256 k-points, light settings) to 37 s (45 k-points, spin-polarised, light settings) on 16 vCPUs (AMD EPYC), summing to 1.9 min.", "The learned potential PET-OMat, finite-difference Hessian to precondition DFT's relaxation, 2 runs (6 atoms): 15 to 16 s each on 4 vCPUs (AMD EPYC).", "VASP, rev-vdW-DF2 relaxation, 2 runs (6 atoms, 5 steps): 61 s (6×6×6 k-mesh) and 1.8 min (8×8×8 k-mesh) on 16 vCPUs (AMD EPYC).", "VASP, rev-vdW-DF2 single point with band energies (6 atoms, 8×8×8 k-mesh, bands at 146 k-points): 40 s on 16 vCPUs (AMD EPYC).", "Together these used 88 vCPU-minutes."]}}